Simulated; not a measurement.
{"formula": "SrHfBr6", "space_group": "C2/m", "property": "refractive index and optical absorption", "method": {"name": "r²SCAN+rVV10 by independent particles, moved to HSE06's gap, without excitons, local fields, phonons or spin–orbit coupling", "program": "dft", "known_error": "In our tests on 54 crystals with direct gaps over 1.2 eV, it missed the refractive index measured below the gap by 3% on average, while Abbe numbers were about a quarter too high, and absorption near the edge was often only half the measured."}, "notes": ["Local fields would lower the index and the absorption most for light polarised perpendicular to its layers. In our tests on four layered semiconductors, that index less the one within the layers was 0.2 to 0.6 too high, so a large birefringence may be half the real one, and a small one many times too small or of the wrong sign.", "The onsets rest on HSE06's gap, which is too narrow in such halides, and leave out excitons, which lower a real edge and so take back part of that error. In our tests on five, that gap lay from 1.5 eV under the measured edge of absorption to 0.3 above it.", "Coordinates of k are in the reciprocal axes of the conventional cell.", "The remaining notes are on the crystal's structure and ground state.", "The gap of a halide in r²SCAN+rVV10 is typically 25 to 35% too narrow, by our tests.", "With spin–orbit coupling a gap in r²SCAN+rVV10 is usually too narrow, so it needn't be nearer the real one than the gap without."], "caution": "Some of these results are doubtful; see the notes after them.", "structure": {"cell": {"a": 7.134, "b": 11.394, "c": 6.875, "beta": 106.19}, "sites": [["Sr", "2a", 0, 0, 0], ["Hf", "2d", 0, 0.5, 0.5], ["Br", "4i", 0.2482, 0, 0.7086], ["Br", "8j", 0.1999, 0.3357, 0.7345]], "relaxed_in": "r²SCAN+rVV10", "starting_structure": "a calculated one from the Alexandria database"}, "values": {"refractive_index_at_long_wavelengths": 1.92, "electronic_permittivity": 3.67, "refractive_index_at_589_nm": 1.97, "refractive_index_at_589_nm_by_polarisation": {"along b": 1.96, "at 36° from c": 1.97, "at 19° from a": 1.99}, "birefringence_at_long_wavelengths": 0.032, "birefringence_at_589_nm": 0.039, "abbe_number": 21, "onset_of_direct_absorption_at_1_per_μm_eV": 4.34, "onset_above_band_gap_eV": 0.22, "onset_of_direct_absorption_at_10_per_μm_eV": 4.55, "direct_absorption_at_589_nm_per_μm": 0, "efficiency_of_an_ideal_solar_cell_0.5_μm_thick_by_direct_absorption_percent": 0.0}, "ground_state": {"method": "r²SCAN+rVV10", "program": "dft", "energy_above_hull_meV_per_atom": 37, "magnetic_order": "none"}, "notes_on_the_results": {"notes": ["Every transition is moved up by 0.78 eV, which makes the least direct gap 4.26 eV, as in HSE06. The band gap in HSE06 is 4.11 eV, and without phonons nothing is absorbed between the two.", "The transition across r²SCAN+rVV10's least direct gap, at a point near k = (0.33, 1, −0.33), is weak: its Kane energy 2|p|²/m is 0.12 eV, as a mean over polarisations. The first transition at that point whose mean Kane energy is 1 eV or more lies 0.67 eV higher.", "Some polarisation reaches 1 per μm at 4.28 eV, and at 4.39 eV all of them do, a spread of 0.10 eV. The first polarisation lies along b and the last at 4° from c, 90° apart.", "Up to 11 eV, the mean ε₂, smoothed by 0.1 eV, has peaks of 6.0 at 5.2 eV and 4.9 at 9.0 eV.", "Spin–orbit coupling, which is left out, narrows the least direct gap by 0.06 eV, and may move the onsets by as much."]}, "run_times": {"this_property": ["HSE06 single point with band energies (8 atoms, 3×3×3 k-mesh, bands at 8 k-points): 16 s on 16 vCPUs (Intel Xeon).", "r²SCAN+rVV10 single point with independent-particle optics (8 atoms, 64 k-points, 96 bands, k·p interpolation between the k-points): 1.8 min on 4 vCPUs (Intel Xeon).", "r²SCAN+rVV10 single point with independent-particle optics (8 atoms, 64 k-points, 1 k-point for the optics, 30 empty bands): 33 s on 4 vCPUs (Intel Xeon).", "Together these used 14 vCPU-minutes."]}}